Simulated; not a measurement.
{"formula": "Ca3HfPd4", "space_group": "P4/mmm", "property": "orbital make-up of the electronic states", "method": {"name": "r²SCAN, with Löwdin's projections of the states", "program": "our DFT code", "known_error": "In our tests on 61 crystals, our DFT code and VASP agreed within 0.05 eV on a centre and 1 point on a share nine times in ten, but another choice of orbitals often changes a share by 10 to 60% of itself, and typically moves a centre by 0.1 eV, or by 0.3 for an early metal's d and 0.7 for a metal's p."}, "notes": ["Our DFT code projects the states on free atoms' orbitals, made orthogonal by Löwdin's method, and our own script averages over energy, so counts and shares are approximate.", "A shell's centre is the mean energy of the middle 80% of its filled states, over all its element's atoms, and its marks are the means around their 10% and 90% points. Its count includes its share of the bonds, so a formally empty shell has one too.", "Energies are from the Fermi level, and states are counted down to −12 eV, or −17 for Hf 5d. A shell may have gaps between its marks, so its centre is a mean and needn't be a level. Weight in a distant band can pull a mark far out, and the centre too.", "Densities of states are of both spins, and are converged to about 5%, except beside narrow peaks and in dips. Those at the Fermi level are averaged over about 0.1 eV, so beside a steep edge they take in its tail.", "The rest of the states lies in shells that aren't named, such as most elements' outer s, or in no orbital, as between the atoms. Most metals' empty p shells aren't projected on, so their neighbours' counts and shares take in part of that weight.", "The empty d shell of Ca is projected on for the shares, and not for the counts.", "The d shell of Ca is wide enough to take in part of the neighbours' states, so its weight at the Fermi level can be too high.", "These states are calculated without spin–orbit coupling, which would split Hf 5d."], "structure": {"cell": {"a": 3.404, "c": 14.339}, "sites": [["Ca", "1a", 0, 0, 0], ["Ca", "2g", 0, 0, 0.2522], ["Hf", "1b", 0, 0, 0.5], ["Pd", "2h", 0.5, 0.5, 0.1266], ["Pd", "2h", 0.5, 0.5, 0.3998]], "relaxed_in": "r²SCAN", "starting_structure": "a calculated one from the Alexandria database"}, "values": {"filled_shells": {"Hf 5d": {"electrons_per_atom": 2.9, "centre_eV": -2.73, "lower_mark_eV": -4.7, "upper_mark_eV": -0.3}, "Pd 4d": {"electrons_per_atom": 9.5, "centre_eV": -3.06, "lower_mark_eV": -4.2, "upper_mark_eV": -2.1}}, "states_at_the_fermi_level_per_eV_per_atom": 0.44, "mean_states_per_eV_per_atom_in_ranges_from_the_fermi_level": {"−1.5 to 0 eV": 0.43, "−0.3 to 0 eV": 0.56, "0 to 0.3 eV": 0.35, "0 to 1.5 eV": 0.6}, "shares_at_the_fermi_level_percent": {"Hf 5d": 27, "Ca 3d": 24, "Pd 4d": 18, "the rest": 31}, "states_at_the_fermi_level_per_eV_per_atom_of_its_element": {"Ca 3d": 0.28, "Hf 5d": 0.96, "Pd 4d": 0.16}}, "ground_state": {"method": "r²SCAN", "program": "our DFT code", "energy_above_hull_meV_per_atom": 20, "magnetic_order": "none"}, "notes_on_the_results": {"notes": ["Within 1.5 eV of the Fermi level the density of states, per eV and atom and averaged over about 0.1 eV, is highest (0.89) at +1.35 eV. Within 1.5 eV of the Fermi level it is lowest (0.30) at +0.30 eV."]}, "run_times": {"this_property": ["Our DFT code, r²SCAN single point with density of states, 2 runs (8 atoms, 300 k-points, 1,805-point k-mesh for the density of states): 13 to 16 s each on 16 vCPUs (AMD EPYC).", "Of these, the runs added for the analysis of the shells (methods run: r²SCAN) used 4.3 vCPU-minutes.", "Of these, the runs added for the analysis of the Fermi level (methods run: r²SCAN) used 3.5 vCPU-minutes.", "A calculation may also rest on runs that weren't added for it."]}}